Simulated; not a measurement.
{"reaction": "ZnMeBr → ZnBr + Me", "what": "Loss of Me from bromo(methyl)zinc as a radical, in the gas", "ligands": {"Me": "methyl"}, "about": "Each species is calculated as one uncharged molecule in vacuum, in its lowest form found, whatever its form in a real solid, liquid or vapour. Molecules are chosen to fill series, and some have never been made.", "series": ["Loss of X from ZnBrX as a radical, in the gas", "Loss of Me from ZnMeZ as a radical, in the gas"], "method": {"program": "The DFT code, in Gaussian basis sets, with all electrons and scalar relativity (X2C).", "structures": "Shapes, conformers and spins were searched with the learned potential OrbMol-v2. The lowest few of each spin were then relaxed in PBE0-D3(BJ), which also gave the harmonic vibrations. That used x2c-TZVPPall on C and H, and the energies' basis on other atoms.", "energies": "Single points on those structures, each with a search for lower electronic states, in x2c-TZVPPall (quadruple zeta from K on) with added diffuse functions, and with no counterpoise correction. Open shells are unrestricted, and so is a singlet where that lowers it. Each species has the spin that is lowest in ωB97M-V, which is the main method. ωB97M(2) is a double hybrid.", "CCSD(T)": "On restricted Hartree–Fock orbitals, in x2c-TZVPPall, plus MP2's change on going to x2c-QZVPPall with added diffuse functions. Hf to Hg instead have cc-pwCVTZ-PP and cc-pwCVQZ-PP, with core potentials. The valence is correlated, with any shells just under it, and the rest is frozen. It isn't extrapolated to a complete basis.", "thermal_terms": "An ideal gas at 1 bar, of rigid rotors with PBE0-D3(BJ)'s unscaled harmonic vibrations. The entropy of modes under about 100 cm⁻¹ is damped by Grimme's formula. Only one conformer counts, so entropies and free energies of floppy molecules are rough. All the methods share these terms, and the spin–orbit shift.", "charges_and_bond_orders": "Intrinsic charges and spin populations come from the DFT code's own form of intrinsic atomic orbitals, and bond orders are Wiberg–Mayer indices in similar orbitals.", "spin_orbit_coupling": "Only degenerate radicals' first-order lowering is counted, from their PBE0 orbitals, or for a free atom from the DFT code's built-in PBE atom."}, "check_against_measurements": "Bonds like this one missed the check: ωB97M-V puts the first bonds of ZnEt2, CdMe2 and HgMe2 15 to 26% over their measured values, and CCSD(T) is high too. On 36 measured main-group bond enthalpies (nearly all to H, halogens or alkyls, and none of them to Ga or In), ωB97M-V is off by a mean of 10 kJ/mol (3.1%), and passes the marks that were set beforehand.", "check_of_the_search": "Of 139 random reactions that were searched again, with 2.5 times the effort and other random starts, 0 of 263 species and 2 of 32 saddles came out over 4 kJ/mol lower. The largest fall in a barrier was 41 kJ/mol (13%). The reaction enthalpies moved by a mean of 0.1 kJ/mol (0.04%). That leaves out 1 whose repeat hadn't ended.", "products_less_reactants": {"enthalpy_at_298_K_kJ_per_mol": {"ωB97M-V": 311.1, "PBE0-D3(BJ)": 298.0, "r²SCAN-D4": 289.7, "ωB97M(2)": 315.4, "CCSD(T)": 322.5}, "agreement": "The 5 values agree on its sign. They span 33 kJ/mol, or 11% of ωB97M-V's.", "its_parts_kJ_per_mol": {"ωB97M-V electronic energy": 322.4, "spin–orbit shift": 0.0, "PBE0-D3(BJ) zero-point energy": -15.8, "heating to 298 K": 4.5}, "PBE0-D3(BJ)_entropy_at_298_K_J_per_mol_K": 150, "ωB97M-V_Gibbs_energy_at_1_bar_kJ_per_mol": {"298 K": 266, "500 K": 235, "700 K": 204}, "D3(BJ)_dispersion's_part_of_PBE0's_value_kJ_per_mol": 3.7}, "the_broken_bond_in_PBE0-D3(BJ)": {"ligand": "Me", "distances_Å": {"Zn–C": 1.914}, "bond_order": 0.65, "relaxed_force_constant_N_per_m": 238, "ligand's_intrinsic_charge_e": -0.51, "ligand's_Bader_charge_e": -0.32, "electronic_energy_to_part_the_unrelaxed_fragments_kJ_per_mol": 344, "their_relaxation_afterwards_kJ_per_mol": {"the rest": -2, "the ligand": -33}}, "ceilings_on_the_rate": {"method": "A rough ceiling, as no path was searched: the equilibrium constant, times the rate at which the two products would rejoin if every collision of hard spheres 5 Å across did so, and at most kT/h. A barrier to rejoining, a change of spin or the need to line up makes the real rate lower, perhaps by powers of ten. It's the forward rate alone, in the high-pressure limit, so a small molecule at a reactor's pressure can be far slower, and a surface far faster. The rates aren't checked against measurements, and an error of 10 kJ/mol changes one 8-fold at 300 °C. The methods share their entropies, whose error can be tenfold too, and isn't in the spread.", "200 °C": {"log10_of_the_rate_per_s": {"ωB97M-V": -16.4, "PBE0-D3(BJ)": -15.0, "r²SCAN-D4": -14.0, "ωB97M(2)": -16.9, "CCSD(T)": -17.7}, "spread_across_methods_in_powers_of_ten": 3.6, "in_ωB97M-V": {"set_by": "the products' parting", "ΔH_kJ_per_mol": 311, "log10_of_the_prefactor_of_exp(−ΔH/RT)_per_s": 18.0}}, "300 °C": {"log10_of_the_rate_per_s": {"ωB97M-V": -10.4, "PBE0-D3(BJ)": -9.2, "r²SCAN-D4": -8.5, "ωB97M(2)": -10.8, "CCSD(T)": -11.4}, "spread_across_methods_in_powers_of_ten": 3.0, "in_ωB97M-V": {"set_by": "the products' parting", "ΔH_kJ_per_mol": 311, "log10_of_the_prefactor_of_exp(−ΔH/RT)_per_s": 18.0}}, "400 °C": {"log10_of_the_rate_per_s": {"ωB97M-V": -6.2, "PBE0-D3(BJ)": -5.2, "r²SCAN-D4": -4.5, "ωB97M(2)": -6.5, "CCSD(T)": -7.1}, "spread_across_methods_in_powers_of_ten": 2.5, "in_ωB97M-V": {"set_by": "the products' parting", "ΔH_kJ_per_mol": 311, "log10_of_the_prefactor_of_exp(−ΔH/RT)_per_s": 17.9}}}, "species": [{"species": "ZnMeBr", "name": "bromo(methyl)zinc", "formula": "CH3BrZn", "spin": "singlet", "starts_relaxed": {"by the learned potential": 24, "by DFT, until clearly higher": 3}, "in_PBE0-D3(BJ)": {"bonds_to_the_centre": [{"ligand": "Me", "count": 1, "distances_Å": {"Zn–C": 1.914}, "bond_order": 0.65, "relaxed_force_constant_N_per_m": 238, "ligand's_intrinsic_charge_e": -0.51}, {"ligand": "Br", "count": 1, "distances_Å": {"Zn–Br": 2.225}, "bond_order": 0.46, "relaxed_force_constant_N_per_m": 208, "ligand's_intrinsic_charge_e": -0.69}], "angles_degrees": {"Br–Zn–C": [180]}, "centre's_charge_e": {"intrinsic": 1.2, "Bader": 0.87}, "dipole_moment_D": 2.35, "highest_filled_level_eV": -8.16, "orbital_gap_eV": 7.35, "zero_point_energy_kJ_per_mol": 95.7, "entropy_at_298_K_J_per_mol_K": 301, "strongest_harmonic_infrared_bands_[cm⁻¹,km/mol]": [[292, 18], [595, 25], [714, 53], [3056, 9], [3148, 9]], "atoms_Å": "Zn 0.000 0.000 0.000; C 1.439 -0.548 1.137; H 1.277 -0.191 2.154; H 2.384 -0.144 0.771; H 1.511 -1.637 1.157; Br -1.670 0.636 -1.325"}}, {"species": "ZnBr", "name": "zinc monobromide", "formula": "BrZn", "spin": "doublet", "⟨S²⟩_in_ωB97M-V": 0.754, "starts_relaxed": {"by the learned potential": 8, "by DFT, until clearly higher": 1}, "in_PBE0-D3(BJ)": {"bonds_to_the_centre": [{"ligand": "Br", "count": 1, "distances_Å": {"Zn–Br": 2.284}, "bond_order": 0.55, "relaxed_force_constant_N_per_m": 157, "ligand's_intrinsic_charge_e": -0.72}], "centre's_charge_e": {"intrinsic": 0.72, "Bader": 0.52}, "centre's_intrinsic_spin_population": 0.72, "dipole_moment_D": 2.51, "highest_filled_level_eV": -6.55, "orbital_gap_eV": 2.94, "zero_point_energy_kJ_per_mol": 1.6, "entropy_at_298_K_J_per_mol_K": 256, "strongest_harmonic_infrared_bands_[cm⁻¹,km/mol]": [[272, 23]], "atoms_Å": "Zn 0.000 0.000 0.000; Br 0.032 0.796 2.141"}}, {"species": "Me", "name": "methyl radical", "formula": "CH3", "smiles": "[CH3]", "spin": "doublet", "⟨S²⟩_in_ωB97M-V": 0.753}], "run_times": ["search over shapes, conformers and spins, with the learned potential OrbMol-v2, 3 runs (2 to 6 atoms): 7 to 25 s each on 4 vCPUs (AMD EPYC, Intel Xeon).", "PBE0-D3(BJ) relaxations and vibrations, in the DFT code, 3 runs (2 to 6 atoms): 14 to 176 s each on 4 vCPUs (AMD EPYC, Intel Xeon).", "single points in four functionals, with PBE0's charges and bond orders, in the DFT code, 3 runs (2 to 6 atoms): 15 to 57 s each on 4 vCPUs (AMD EPYC).", "CCSD(T) in a triple-zeta basis, and MP2 in a quadruple-zeta one, in the DFT code (6 atoms): 28 s on 8 vCPUs (AMD EPYC).", "CCSD(T) in a triple-zeta basis, and MP2 in a quadruple-zeta one, in the DFT code, 2 runs (2 to 4 atoms): 4 to 19 s each on 4 vCPUs (AMD EPYC).", "PBE0-D3(BJ) single points of the two unrelaxed fragments, in the DFT code (2 atoms): 6 s on 4 vCPUs (AMD EPYC)."]}